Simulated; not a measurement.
{"formula": "SrAuSn", "space_group": "Pnma", "property": "orbital make-up of the electronic states", "method": {"name": "r²SCAN, with Löwdin's projections of the states", "program": "our DFT code", "known_error": "In our tests on 61 crystals, our DFT code and VASP agreed within 0.05 eV on a centre and 1 point on a share nine times in ten, but another choice of orbitals often changes a share by 10 to 60% of itself, and typically moves a centre by 0.1 eV, or by 0.3 for an early metal's d and 0.7 for a metal's p."}, "notes": ["Our DFT code projects the states on free atoms' orbitals, made orthogonal by Löwdin's method, and our own script averages over energy, so counts and shares are approximate.", "A shell's centre is the mean energy of the middle 80% of its filled states, over all its element's atoms, and its marks are the means around their 10% and 90% points. Its count includes its share of the bonds, so a formally empty shell has one too.", "Energies are from the Fermi level, and states are counted down to −12 eV, or −17 for Sn 5s and Sn 5p. A shell may have gaps between its marks, so its centre is a mean and needn't be a level. Weight in a distant band can pull a mark far out, and the centre too.", "Densities of states are of both spins, and are converged to about 5%, except beside narrow peaks and in dips. Those at the Fermi level are averaged over about 0.1 eV, so beside a steep edge they take in its tail.", "The rest of the states lies in shells that aren't named, such as most elements' outer s, or in no orbital, as between the atoms. Most metals' empty p shells aren't projected on, so their neighbours' counts and shares take in part of that weight.", "The empty d shell of Sr is projected on for the shares, and not for the counts.", "The d shell of Sr is wide enough to take in part of the neighbours' states, so its weight at the Fermi level can be too high.", "These states are calculated without spin–orbit coupling, which would split Au 5d and Sn 5p."], "structure": {"cell": {"a": 23.676, "b": 4.844, "c": 8.315}, "sites": [["Sr", "4c", 0.0024, 0.25, 0.2139], ["Sr", "4c", 0.1661, 0.25, 0.2927], ["Sr", "4c", 0.3333, 0.25, 0.2082], ["Au", "4c", 0.0927, 0.25, 0.9146], ["Au", "4c", 0.2401, 0.25, 0.9138], ["Au", "4c", 0.4327, 0.25, 0.9158], ["Sn", "4c", 0.0665, 0.25, 0.5887], ["Sn", "4c", 0.269, 0.25, 0.5829], ["Sn", "4c", 0.3982, 0.25, 0.5842]], "relaxed_in": "r²SCAN", "starting_structure": "a measured one from the Crystallography Open Database"}, "values": {"filled_shells": {"Au 5d": {"electrons_per_atom": 9.7, "centre_eV": -4.7, "lower_mark_eV": -5.3, "upper_mark_eV": -3.8}, "Sn 5s": {"electrons_per_atom": 1.6, "centre_eV": -7.44, "lower_mark_eV": -9.0, "upper_mark_eV": -2.8}, "Sn 5p": {"electrons_per_atom": 3.5, "centre_eV": -2.42, "lower_mark_eV": -5.3, "upper_mark_eV": -0.5}}, "states_at_the_fermi_level_per_eV_per_atom": 0.29, "mean_states_per_eV_per_atom_in_ranges_from_the_fermi_level": {"−1.5 to 0 eV": 0.46, "−0.3 to 0 eV": 0.33, "0 to 0.3 eV": 0.23, "0 to 1.5 eV": 0.36}, "shares_at_the_fermi_level_percent": {"Sn 5p": 46, "Sr 4d": 32, "Au 5d": 8, "Sn 5s": 3, "the rest": 11}, "states_at_the_fermi_level_per_eV_per_atom_of_its_element": {"Sr 4d": 0.28, "Au 5d": 0.068, "Sn 5s": 0.023, "Sn 5p": 0.4}}, "ground_state": {"method": "r²SCAN", "program": "our DFT code", "energy_above_hull_meV_per_atom": 0, "magnetic_order": "none"}, "notes_on_the_results": {"notes": ["Within 1.5 eV of the Fermi level the density of states, per eV and atom and averaged over about 0.1 eV, is highest (0.67) at −1.40 eV. It stays above half of that from −2.03 to −0.53 eV, which reaches beyond those 1.5 eV. Within 1.5 eV of the Fermi level it is lowest (0.17) at +0.30 eV."]}, "run_times": {"this_property": ["Our DFT code, r²SCAN single point with density of states, 2 runs (36 atoms, 120 k-points, 336-point k-mesh for the density of states): 6.0 to 6.5 min each on 16 vCPUs (AMD EPYC).", "Of these, the runs added for the analysis of the shells (methods run: r²SCAN) used 96 vCPU-minutes.", "Of these, the runs added for the analysis of the Fermi level (methods run: r²SCAN) used 1.7 vCPU-hours.", "A calculation may also rest on runs that weren't added for it."]}}